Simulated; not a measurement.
{"formula": "C14H12F2N6O2S", "space_group": "P-1", "property": "refractive index and optical absorption", "method": {"name": "r²SCAN+rVV10 by independent particles, moved to HSE06's gap, without excitons, local fields, phonons or spin–orbit coupling", "program": "dft", "known_error": "In our tests on three crystals of molecules or rare-gas atoms the refractive index was 6 to 9% too high, partly because their relaxed cells are denser than the measured ones."}, "notes": ["Local fields, which are strong in a molecule or a molecular ion, would lower the index most along its bonds, and can halve the birefringence, though they hardly changed a carbonate's.", "The onsets rest on HSE06's gap, which is too narrow in such crystals, and leave out excitons, which lower a real edge and so take back much of that error, or reverse it. In our two tests, that gap lay 0.3 and 0.4 eV above the measured edge of absorption.", "Coordinates of k are in the reciprocal axes of the conventional cell.", "The remaining notes are on the crystal's structure and ground state.", "In a crystal of molecules, the gap in r²SCAN+rVV10 was typically 35 to 45% narrower than by G₀W₀ in our tests."], "structure": {"cell": {"a": 6.696, "b": 7.38, "c": 15.018, "alpha": 96.52, "beta": 96.69, "gamma": 93.17}, "sites": [["C", "2i", 0.0086, 0.2517, 0.0072], ["C", "2i", 0.1009, 0.7269, 0.9171], ["C", "2i", 0.1394, 0.0085, 0.3156], ["C", "2i", 0.1578, 0.457, 0.1629], ["C", "2i", 0.1949, 0.3384, 0.011], ["C", "2i", 0.2119, 0.0184, 0.2293], ["C", "2i", 0.2154, 0.3853, 0.5328], ["C", "2i", 0.2401, 0.4661, 0.4559], ["C", "2i", 0.2473, 0.4839, 0.6187], ["C", "2i", 0.3013, 0.8268, 0.9221], ["C", "2i", 0.2943, 0.652, 0.4639], ["C", "2i", 0.3027, 0.67, 0.6231], ["C", "2i", 0.3245, 0.7572, 0.5479], ["C", "2i", 0.4357, 0.6052, 0.1957], ["H", "2i", 0.0573, 0.8336, 0.0537], ["H", "2i", 0.0088, 0.0896, 0.3206], ["H", "2i", 0.0939, 0.8666, 0.3215], ["H", "2i", 0.1496, 0.4935, 0.7455], ["H", "2i", 0.215, 0.3856, 0.3902], ["H", "2i", 0.2588, 0.0584, 0.3699], ["H", "2i", 0.2795, 0.9686, 0.9105], ["H", "2i", 0.2896, 0.3345, 0.9572], ["H", "2i", 0.3146, 0.714, 0.4035], ["H", "2i", 0.3852, 0.8303, 0.9891], ["H", "2i", 0.3875, 0.7693, 0.8702], ["H", "2i", 0.3628, 0.903, 0.556], ["O", "2i", 0.2427, 0.1904, 0.8086], ["O", "2i", 0.4271, 0.1495, 0.672], ["N", "2i", 0.0271, 0.6229, 0.8408], ["N", "2i", 0.2073, 0.4067, 0.697], ["N", "2i", 0.2701, 0.0261, 0.1603], ["N", "2i", 0.2669, 0.4408, 0.0898], ["N", "2i", 0.2673, 0.5622, 0.2318], ["N", "2i", 0.4464, 0.5381, 0.1106], ["S", "2i", 0.3533, 0.2629, 0.7429], ["F", "2i", 0.1548, 0.2073, 0.5249], ["F", "2i", 0.3318, 0.7662, 0.7058]], "relaxed_in": "r²SCAN+rVV10", "starting_structure": "a measured one from the Crystallography Open Database"}, "values": {"refractive_index_at_long_wavelengths": 1.76, "electronic_permittivity": 3.09, "refractive_index_at_589_nm": 1.8, "refractive_index_at_589_nm_by_polarisation": {"at 41° from b": 1.61, "at 47° from a": 1.86, "at 41° from c": 1.92}, "birefringence_at_long_wavelengths": 0.28, "birefringence_at_589_nm": 0.314, "abbe_number": 23, "onset_of_direct_absorption_at_1_per_μm_eV": 3.84, "onset_above_band_gap_eV": 0.06, "onset_of_direct_absorption_at_10_per_μm_eV": 4.73, "direct_absorption_at_589_nm_per_μm": 0, "efficiency_of_an_ideal_solar_cell_0.5_μm_thick_by_direct_absorption_percent": 0.2}, "ground_state": {"method": "r²SCAN+rVV10", "program": "dft", "energy_above_hull_meV_per_atom": 321, "magnetic_order": "none"}, "notes_on_the_results": {"notes": ["Every transition is moved up by 0.83 eV, which makes the least direct gap 3.81 eV, as in HSE06. The band gap in HSE06 is 3.78 eV, and without phonons nothing is absorbed between the two.", "The transition across r²SCAN+rVV10's least direct gap, at the zone-boundary point k = (−0.5, 0.5, 0.5), is weak: its Kane energy 2|p|²/m is 0.09 eV, as a mean over polarisations. The first transition at that point whose mean Kane energy is 1 eV or more lies 1.13 eV higher.", "Some polarisation reaches 1 per μm at 3.81 eV, and at 4.76 eV all of them do, a spread of 0.95 eV. The first polarisation lies at 48° from c and the last at 23° from b, 73° apart.", "Up to 11 eV, the mean ε₂, smoothed by 0.1 eV, has 5 peaks, of which the lowest in energy and the most prominent are 2.9 at 5.4 eV, 5.0 at 5.9 eV, 1.2 at 7.0 eV and 3.2 at 9.1 eV.", "The remaining notes are on the crystal's structure and ground state.", "Its volume ends 8% smaller than in the measured structure from which it began. The calculation leaves out thermal and zero-point expansion."]}, "run_times": {"this_property": ["HSE06 single point with band energies (74 atoms, 12 k-points, bands at 6 k-points): 46 s on 32 vCPUs (Intel Xeon).", "r²SCAN+rVV10 single point with independent-particle optics (74 atoms, 32 k-points, 16-point k-mesh for the optics, 308 bands, k·p interpolation between the k-points): 99 s on 16 vCPUs (Intel Xeon).", "r²SCAN+rVV10 single point with independent-particle optics (74 atoms, 32 k-points, 1 k-point for the optics, 103 empty bands): 38 s on 16 vCPUs (AMD EPYC).", "Together these used 61 vCPU-minutes."]}}